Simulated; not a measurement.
{"formula": "La8Ru2C", "space_group": "C2/m", "property": "relaxed structure and formation energy", "method": {"name": "r²SCAN", "program": "dft", "known_error": "On alloys and other crystals with few anions or none in our tests, it missed measured formation enthalpies by 0.05 eV per atom and volumes by 1.5% on average. Its competing phases and elements may have used any of our builds. Put on one zero, their energies agreed within 0.13 meV per atom in nine of ten, but about one magnetic run in fifty ended in another state."}, "notes": ["DFT took every step of the relaxation. No distortion of lower symmetry was looked for, except any that an order of spins or orbitals brings, so the crystal may be unstable against one.", "The hull is built from a list of measured and predicted phases of these elements, in the same method. Most of those were relaxed by a learned potential and then loosely by DFT, which in a few left the potential's cell as it was.", "In our tests the cohesive energies of 22 transition metals missed by 0.4 eV per atom on average, and a compound carries its elements' errors in proportion.", "The states at the Fermi level are averaged over about 0.1 eV.", "A label such as La1 counts that element's sites, in the structure's order.", "The formation energy is relative to double hcp La, hcp Ru and graphite.", "Our list of phases has no other structure of this formula, so none was compared."], "caution": "Some of these results are doubtful; see the notes after them.", "values": {"formation_energy_eV_per_atom": -0.177, "energy_above_hull_meV_per_atom": 87, "cohesive_energy_eV_per_atom": 4.87, "band_gap_eV": 0.0, "states_at_fermi_level_per_eV_per_atom": 0.93, "unenhanced_sommerfeld_coefficient_mJ_per_K2_per_mol_of_atoms": 2.2, "density_g_per_cm3": 6.49, "volume_Å3_per_atom": 30.85, "magnetic_order": "ferromagnetic", "kind_of_order_is_decided_in_this_method": true, "net_moment_μB_per_formula_unit": 0.27, "dimensions_of_bonding": 3, "is_polar": false, "nearest_neighbours_Å": {"La–C": 2.64, "La–Ru": 2.7}, "neighbours": {"La1": "2 Ru at 2.70 Å (92° apart) and 11 La at 3.50 to 3.98 Å", "La2": "1 C at 2.67 Å, 2 Ru at 2.94 Å and 8 La at 3.75 to 3.88 Å", "La3": "3 Ru (2 at 3.05 and 1 at 3.79 Å, the nearest two 79° apart) and 8 La at 3.50 to 3.88 Å", "La4": "2 C at 2.64 Å (95° apart), 1 Ru at 3.39 Å and 11 La at 3.58 to 3.98 Å", "Ru": "8 La at 2.70 to 3.79 Å", "C": "6 La (4 at 2.64 and 2 at 2.67 Å) [CLa₆ octahedron, angles 85 to 95°]"}, "shortest_distances_of_other_pairs_Å": {"Ru–Ru": 3.88}, "lowest_mixture_of_other_formulas": [{"formula": "La4Ru", "space_group": "I4_1/amd", "share_of_atoms": 0.837, "formation_energy_eV_per_atom": -0.244, "structure_is_from": "Alexandria"}, {"formula": "La11Ru3C18", "space_group": "R-3", "share_of_atoms": 0.153, "formation_energy_eV_per_atom": -0.375, "structure_is_by_analogy": true}, {"formula": "LaC", "space_group": "P-1", "share_of_atoms": 0.01, "formation_energy_eV_per_atom": -0.287, "structure_is_from": "Alexandria"}], "energy_above_that_mixture_meV_per_atom": 87, "lower_form_from_a_second_start": {"space_group": "C2/m", "cell": {"a": 22.443, "b": 3.904, "c": 7.99, "beta": 85.96}, "sites": [["La", "4i", 0.1144, 0, 0.4887], ["La", "4i", 0.1145, 0, 0.9689], ["La", "4i", 0.2533, 0, 0.7123], ["La", "4i", 0.5012, 0, 0.7795], ["Ru", "4i", 0.3386, 0, 0.3442], ["C", "2a", 0, 0, 0]]}}, "structure": {"cell": {"a": 19.327, "b": 3.877, "c": 9.06, "beta": 91.41}, "sites": [["La", "4i", 0.1009, 0, 0.5382], ["La", "4i", 0.1358, 0, 0.9554], ["La", "4i", 0.2728, 0, 0.6685], ["La", "4i", 0.4838, 0, 0.8045], ["Ru", "4i", 0.3469, 0, 0.2849], ["C", "2a", 0, 0, 0]], "relaxed_in": "r²SCAN", "before_relaxation": {"source": "a calculated one from the Alexandria database", "space_group": "C2/m", "cell": {"a": 18.882, "b": 3.871, "c": 9.092, "beta": 92.32}, "sites": [["La", "4i", 0.0985, 0, 0.5409], ["La", "4i", 0.1393, 0, 0.963], ["La", "4i", 0.2756, 0, 0.6649], ["La", "4i", 0.4845, 0, 0.8058], ["Ru", "4i", 0.3425, 0, 0.2759], ["C", "2a", 0, 0, 0]]}}, "notes_on_the_results": {"notes": ["Started from a learned potential's guess instead, DFT relaxes the crystal into another form, with space group C2/m and 31.74 Å³ per atom, which is 14 meV per atom lower, and which the energy above the hull doesn't count. That form is ferromagnetic, with moments of up to 0.09 μB within atomic spheres.", "Neighbours in that form: La1 has 2 Ru at 2.63 Å (96° apart) and 10 La at 3.70 to 3.99 Å. La2 has 1 C at 2.56 Å, 2 Ru at 3.29 Å and 8 La at 3.61 to 3.90 Å. La3 has 3 Ru (2 at 2.90 and 1 at 3.39 Å, the nearest two 85° apart) and 8 La at 3.61 to 3.93 Å. La4 has 2 C at 2.63 Å (96° apart), 11 La at 3.52 to 3.99 Å and 1 Ru at 3.66 Å. Ru has 7 La (4 at 2.63 to 2.90 and 3 at 3.29 to 3.39 Å). C has 6 La (2 at 2.56 and 4 at 2.63 Å) [CLa₆ octahedron, angles 84 to 96°]. The shortest Ru–Ru distance is 3.90 Å.", "The other values and the later notes are of the crystal, and not of that form.", "DFT often gives a metal weak moments that the real one lacks, so this one's may not be real."]}, "run_times": {"relaxation_and_ground_state": ["The learned potential PET-MAD, first guess at the structure, which DFT may not use (11 atoms): 19 s on 4 vCPUs (Intel Xeon).", "r²SCAN single point, 4 runs (11 atoms): from 18 s (135 k-points, light settings) to 1.7 min (36 k-points, spin-polarised) on 4 vCPUs (AMD EPYC), summing to 3.4 min.", "r²SCAN single point, 23 runs: from 14 s (11 atoms, 270 k-points) to 2.2 min (22 atoms, 60 k-points, spin-polarised, light settings) on 16 vCPUs (AMD EPYC), summing to 18 min.", "r²SCAN relaxation, 7 runs (11 atoms): from 17 s (120 k-points, 5 steps) to 2.4 min (270 k-points, spin-polarised, 6 steps) on 16 vCPUs (AMD EPYC), summing to 7.8 min.", "r²SCAN single point with band energies (11 atoms, 270 k-points, bands at 204 k-points, spin-polarised): 1.7 min on 16 vCPUs (AMD EPYC).", "Together these used 7.5 vCPU-hours."]}}